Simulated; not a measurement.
{"formula": "AcIClF", "space_group": "R3m", "property": "refractive index and optical absorption", "method": {"name": "r²SCAN with spin–orbit coupling, by independent particles, with the shift that would give HSE06's gap without the coupling, and without excitons, local fields or phonons", "program": "dft", "known_error": "In our tests it missed 15 measured gaps of compounds of Tl, Pb or Bi by 0.4 eV on average, mostly too low, and eight refractive indices were 4% too high."}, "notes": ["Each transition is smeared by 0.1 eV, which limits how well an onset is placed.", "Local fields would lower the index and the absorption most for light polarised perpendicular to its layers. In our tests on four layered semiconductors, that index less the one within the layers was 0.2 to 0.6 too high, so a large birefringence may be half the real one, and a small one many times too small or of the wrong sign.", "The onsets rest on HSE06's gap, which is too narrow in such halides, and leave out excitons, which lower a real edge and so take back part of that error. In our tests on five, that gap lay from 1.5 eV under the measured edge of absorption to 0.3 above it.", "The remaining notes are on the crystal's structure and ground state.", "The gap of a halide in r²SCAN+rVV10 is typically 25 to 35% too narrow, by our tests.", "With spin–orbit coupling a gap in r²SCAN+rVV10 is usually too narrow, so it needn't be nearer the real one than the gap without."], "values": {"refractive_index_at_long_wavelengths": 1.9, "electronic_permittivity": 3.61, "refractive_index_at_589_nm": 1.94, "refractive_index_at_589_nm_by_polarisation": {"across c": 1.94, "along c": 1.95}, "birefringence_at_long_wavelengths": 0.016, "birefringence_at_589_nm": 0.017, "abbe_number": 30, "onset_of_direct_absorption_at_1_per_μm_eV": 4.42, "onset_above_band_gap_eV": 0.08, "onset_of_direct_absorption_at_10_per_μm_eV": 5.46, "direct_absorption_at_589_nm_per_μm": 0, "efficiency_of_an_ideal_solar_cell_0.5_μm_thick_by_direct_absorption_percent": 0.0}, "structure": {"cell": {"a": 4.384, "c": 21.132}, "sites": [["Ac", "3a", 0, 0, 0], ["I", "3a", 0, 0, 0.2238], ["Cl", "3a", 0, 0, 0.4138], ["F", "3a", 0, 0, 0.6668]], "relaxed_in": "r²SCAN+rVV10", "starting_structure": "a calculated one from the Alexandria database"}, "ground_state": {"method": "r²SCAN+rVV10", "program": "dft", "energy_above_hull_meV_per_atom": 21, "magnetic_order": "none"}, "notes_on_the_results": {"notes": ["Every transition is moved up by 0.52 eV, which without the coupling would make the least direct gap 4.70 eV, as in HSE06. The coupling narrows r²SCAN's least direct gap by 0.33 eV, to 3.85 eV, which the shift makes 4.37 eV. It narrows r²SCAN's band gap by 0.33 eV, and the same change turns the 4.68 eV in HSE06 into 4.35 eV.", "Some polarisation reaches 1 per μm at 4.39 eV, and at 5.01 eV all of them do, a spread of 0.62 eV. By axis, it is first reached at 4.39 eV across c and 5.01 eV along c.", "Up to 11 eV, the mean ε₂, smoothed by 0.1 eV, has a peak of 6.1 at 8.1 eV.", "Without the coupling, by the same functional and shift, absorption would reach 1 per μm at 4.70 eV, which is 0.02 eV above its band gap of 4.68 eV; the spread between polarisations would be 0.72 eV; the index at 589 nm would be 1.94; the Abbe number would be 30.7; a film's efficiency would be 0.0%."]}, "run_times": {"this_property": ["r²SCAN single point, 2 runs (4 atoms): 4 s (108 k-points) and 6 s (392 k-points) on 4 vCPUs (AMD EPYC).", "r²SCAN single point with band energies, 3 runs (4 atoms, 108 k-points): from 4 s (bands at 13 k-points) to 9 s (bands at 68 k-points) on 4 vCPUs (AMD EPYC), summing to 18 s.", "HSE06 single point with band energies (4 atoms, 49 k-points, bands at 3 k-points): 8 s on 16 vCPUs (AMD EPYC).", "r²SCAN+SOC single point with band energies (4 atoms, 108 k-points, with a search for the band edges over many further k-points): 22 s on 16 vCPUs (Intel Xeon).", "r²SCAN+SOC single point with independent-particle optics (4 atoms, 196 k-points, 24,500-point k-mesh for the optics, 68 empty bands): 20 min on 32 vCPUs (Intel Xeon).", "r²SCAN single point with independent-particle optics (4 atoms, 196 k-points, 24,500-point k-mesh for the optics, 34 empty bands): 4.7 min on 16 vCPUs (Intel Xeon).", "r²SCAN single point with independent-particle optics (4 atoms, 196 k-points, 34 empty bands, k·p interpolation between the k-points): 5.2 min on 4 vCPUs (Intel Xeon).", "Together these used 12 vCPU-hours."]}}